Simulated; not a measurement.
{"formula": "Cs2NaTmBr6", "space_group": "Fm-3m", "property": "relaxed structure and formation energy", "method": {"name": "r²SCAN+rVV10", "program": "our DFT code"}, "notes": ["A learned potential took the relaxation's first steps, and DFT finished it. No distortion of lower symmetry was looked for, except any that an order of spins or orbitals brings, so the crystal may be unstable against one.", "The hull is built from a list of measured and predicted phases of these elements, in the same method. Most of those were relaxed by a learned potential and then loosely by DFT, which in a few left the potential's cell as it was.", "Our list of phases has no other structure of this formula, so none was compared.", "Tm is calculated as trivalent, with its 4f electrons held in the core, so their moment and levels are left out. Its PAW file is pslibrary's, regenerated with an added f projector that was set by agreement with VASP.", "Holding 4f in the core leaves false steps in formation energy from one lanthanide to the next. The energy above the hull mostly cancels these steps. A frozen 4f shell overstates the lanthanides' contraction. In our r²SCAN tests against measured cells, insulators' volumes were typically 2% too large with Pr or Nd and 1 to 2% too small with Dy to Tm, against 0.5% too large with Y, La or Lu. Tm's empty 4f level may really lie below the conduction band, and narrow the gap.", "The gap in r²SCAN+rVV10 is usually too narrow, unless a real 4f level lies inside it."], "values": {"formation_energy_eV_per_atom": -2.107, "energy_above_hull_meV_per_atom": 0, "band_gap_eV": 4.95, "gap_is_direct": true, "least_direct_gap_eV": 4.95, "density_g_per_cm3": 4.5, "volume_Å3_per_atom": 34.55, "magnetic_order_without_4f_moments": "none", "dimensions_of_bonding": 3, "is_polar": false, "nearest_neighbours_Å": {"Tm–Br": 2.73, "Na–Br": 2.84, "Cs–Br": 3.94}, "neighbours": {"Cs": "12 Br at 3.94 Å [CsBr₁₂ cuboctahedron]", "Na": "6 Br at 2.84 Å [NaBr₆ octahedron]", "Tm": "6 Br at 2.73 Å [TmBr₆ octahedron]", "Br": "1 Tm at 2.73 Å, 1 Na at 2.84 Å and 4 Cs at 3.94 Å"}, "lowest_mixture_of_other_formulas": [{"formula": "Cs3Tm2Br9", "space_group": "R-3c", "share_of_atoms": 0.467, "formation_energy_eV_per_atom": -2.173, "structure_is_by_analogy": true}, {"formula": "Cs3TmBr6", "space_group": "C2/c", "share_of_atoms": 0.333, "formation_energy_eV_per_atom": -2.152, "structure_is_by_analogy": true}, {"formula": "NaBr", "space_group": "Fm-3m", "share_of_atoms": 0.2, "formation_energy_eV_per_atom": -1.8, "structure_is_from": "the Materials Project"}], "energy_above_that_mixture_meV_per_atom": -16}, "structure": {"cell": {"a": 11.139}, "sites": [["Cs", "8c", 0.25, 0.25, 0.25], ["Na", "4a", 0, 0, 0], ["Tm", "4b", 0.5, 0.5, 0.5], ["Br", "24e", 0.2551, 0, 0]], "relaxed_in": "r²SCAN+rVV10", "before_relaxation": {"source": "a calculated one from the Open Quantum Materials Database", "space_group": "Fm-3m", "cell": {"a": 11.404}, "sites": [["Cs", "8c", 0.25, 0.25, 0.25], ["Na", "4a", 0, 0, 0], ["Tm", "4b", 0.5, 0.5, 0.5], ["Br", "24e", 0.2583, 0, 0]]}}, "notes_on_the_results": {"notes": ["Through its 6 Br, Na shares corners with 6 Tm. Through its 6 Br, Tm shares corners with 6 Na. That count leaves out Cs.", "The formation energy is relative to bcc Cs, bcc Na, hcp Tm (taken without spin, though weak 5d moments would lower that metal by about 25 meV per atom in r²SCAN with 4f frozen) and solid Br₂.", "The relaxed crystal is itself among the listed phases, one built by analogy with a form of Cs₂NaYBr₆.", "No moments survive from a start with parallel spins.", "The band gap is direct, at Γ."], "on_the_method": {"known_error": "On compounds with a large volume per atom in our tests, it missed measured formation enthalpies by 0.06 eV per atom and volumes by 1.7% on average. Its competing phases and elements may have used any of our builds. Put on one zero, their energies agreed within 0.13 meV per atom in nine of ten, but about one magnetic run in fifty ended in another state."}}, "run_times": {"relaxation_and_ground_state": ["The learned potential PET-OMat, first guess at the structure, which DFT may not use (10 atoms): 17 s on 4 vCPUs (Intel Xeon).", "Our DFT code, r²SCAN+rVV10 single point, 2 runs (10 atoms): 8 s (5×5×5 k-mesh) and 14 s (3×3×3 k-mesh, spin-polarised) on 4 vCPUs (Intel Xeon).", "Our DFT code, r²SCAN+rVV10 relaxation (10 atoms, 3×3×3 k-mesh, 6 steps): 16 s on 4 vCPUs (Intel Xeon).", "Our DFT code, r²SCAN+rVV10 single point with band energies, 2 runs (10 atoms, 3×3×3 k-mesh): 6 s (bands at 2 k-points) and 18 s (bands at 20 k-points) on 4 vCPUs (Intel Xeon).", "Together these used 5.3 vCPU-minutes."]}}